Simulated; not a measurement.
{"formula": "Pt7Cu", "space_group": "Fm-3m", "property": "dilute substitutional solute", "of": {"solute": "Sr"}, "method": {"name": "r²SCAN supercell, relaxed in a fixed cell and corrected for its strain", "program": "dft", "known_error": "In pure non-magnetic metals, plain r²SCAN missed 22 measured heats of solution by 0.13 eV on average and up to 0.5, 32 changes of volume by 0.6 Å³ and up to 3.8, with transition metals' the worst, and 18 bindings with a vacancy by 0.07 eV and up to 0.2, and all three heats at saturation were 0.3 to 0.7 eV too high; no compound was checked."}, "notes": ["One atom of Sr took the place of one of Cu or Pt in a supercell of 48 atoms that repeats every 9.6 Å, and the atoms were relaxed in the fixed cell. Each of three unlike sites was calculated.", "An element's sites are numbered in the order in which the structure lists them.", "The values leave out spin–orbit coupling."], "caution": "Some of these results are doubtful; see the notes after them.", "structure": {"cell": {"a": 7.806}, "sites": [["Pt", "4a", 0, 0, 0], ["Pt", "24d", 0, 0.25, 0.25], ["Cu", "4b", 0.5, 0.5, 0.5]], "relaxed_in": "r²SCAN", "starting_structure": "a measured one from the Crystallography Open Database"}, "values": {"replaces": "Cu", "heat_of_solution_from_its_element_eV": -1.11, "chemical_potential_of_the_replaced_atom_for_that_heat_from_its_element_eV": -0.66, "heat_of_solution_at_saturation_eV": 2.49, "change_of_volume_Å3_per_solute_atom": 13.6}, "ground_state": {"method": "r²SCAN", "program": "dft", "energy_above_hull_meV_per_atom": 0, "magnetic_order": "none"}, "notes_on_the_results": {"notes": ["Its heat of solution on Cu is −1.11 eV, counted from fcc Sr (space group Fm-3m, ferromagnetic in r²SCAN, unlike the real metal; the moments lower that metal by about 8 meV per Sr atom), so dissolving it gives off heat. That is for the growth of the host that favours the solute most, with a chemical potential, counted from the element at 0 K, of −0.66 eV for Cu, in equilibrium with elemental Pt. The heat would be 0.26 eV on Pt2 and 0.57 eV on Pt1, in the growth that favours each. So those differences needn't be site preferences. The Sr prefers the site of Cu to that of Pt2 by 1.40 eV where the host is grown poorest in Cu, and the site of Cu to that of Pt2 by 1.21 eV where it is poorest in Pt. At saturation the heat on Cu is 2.49 eV, with chemical potentials, counted from the elements at 0 K, of −3.60 eV for Sr and −0.66 eV for Cu, in equilibrium with elemental Pt and solid SrPt₅ from the Materials Project. The higher the heat at saturation, the less dissolves.", "With the Sr on Cu, relaxing moves the nearest atoms: 12 Pt by 0.11 Å outwards. The Sr stays on the site, and as nearest neighbours has 12 Pt at 2.87 Å. By the cell's stress and the host's bulk modulus, each atom of Sr would swell the crystal by 13.6 Å³, or 92% of a mean atom's volume. For the fixed cell's strain, 0.14 eV has been taken off its energy there. For a large misfit, larger cells changed the heats by up to 0.2 eV in our three tests, and may change them by more. This state has no moments, and no run started with one on the solute.", "On Pt2 the Sr would change the volume by +11.1 Å³, and has 10 Pt at 2.81 to 2.84 Å and 2 Cu at 2.88 Å. On Pt1 it would change the volume by +11.2 Å³, and has 12 Pt at 2.82 Å.", "No site between the atoms was calculated. Each cell was relaxed again after the Sr had been pushed 0.3 Å off its place, so that no symmetry could hold it. That gained no more than 0.02 eV. A lower form may still have been missed. Zero-point motion and the entropy of vibrations are left out."]}, "run_times": {"this_property": ["Choice of a supercell: 3 s on 16 vCPUs (AMD EPYC).", "r²SCAN single point (8 atoms, 1,296 k-points): 54 s on 4 vCPUs (AMD EPYC).", "r²SCAN single point, 2 runs (8 atoms, 1,296 k-points): 42 s each on 4 vCPUs (AMD EPYC).", "r²SCAN single point, 6 runs (48 atoms): from 48 s (3×3×3 k-mesh, spin-polarised) to 2.2 min (6×6×6 k-mesh) on 16 vCPUs (AMD EPYC), summing to 8.5 min.", "r²SCAN relaxation in a fixed cell, 9 runs (48 atoms, 3×3×3 k-mesh): from 26 s (4 steps) to 84 s (5 steps) on 16 vCPUs (AMD EPYC), summing to 7.2 min.", "Together these used 4.3 vCPU-hours.", "Its runs, timed or not, include those on the perfect crystal, but not any shared ones behind its elements' energies and its competing phases."]}}